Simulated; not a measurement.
{"reaction": "IrF3 + H2 → IrHF2 + HF", "what": "Exchange of F in iridium trifluoride with H2, in the gas", "about": "Each species is calculated as one uncharged molecule in vacuum, in its lowest form found, whatever its form in a real solid, liquid or vapour. Molecules are chosen to fill series, and some have never been made.", "series": ["Exchange of F in MF3 with H2, in the gas", "Exchange of X in IrX3 with H2, in the gas", "Exchange of F in IrF3 with a co-reactant, in the gas"], "method": {"program": "The DFT code, in Gaussian basis sets, with all electrons and scalar relativity (X2C).", "structures": "Shapes, conformers and spins were searched with the learned potential OrbMol-v2. The lowest few of each spin were then relaxed in PBE0-D3(BJ), which also gave the harmonic vibrations. That used x2c-TZVPPall on C and H, and the energies' basis on other atoms.", "energies": "Single points on those structures, each with a search for lower electronic states, in x2c-TZVPPall (quadruple zeta from K on) with added diffuse functions, and with no counterpoise correction. Open shells are unrestricted, and so is a singlet where that lowers it. Each species has the spin that is lowest in ωB97M-V, which is the main method. ωB97M(2) is a double hybrid. Its second-order term can fail badly for a partly filled d shell, above all in the first row.", "CCSD(T)": "On restricted Hartree–Fock orbitals, in x2c-TZVPPall, plus MP2's change on going to x2c-QZVPPall with added diffuse functions. Hf to Hg instead have cc-pwCVTZ-PP and cc-pwCVQZ-PP, with core potentials. The valence is correlated, with any shells just under it, and the rest is frozen. It isn't extrapolated to a complete basis. Where CCSD(T)'s reference wasn't Hartree–Fock's lowest determinant, both runs of MP2 kept that reference, by maximum overlap. ", "thermal_terms": "An ideal gas at 1 bar, of rigid rotors with PBE0-D3(BJ)'s unscaled harmonic vibrations. The entropy of modes under about 100 cm⁻¹ is damped by Grimme's formula. Only one conformer counts, so entropies and free energies of floppy molecules are rough. All the methods share these terms, and the spin–orbit shift.", "charges_and_bond_orders": "Intrinsic charges and spin populations come from the DFT code's own form of intrinsic atomic orbitals, and bond orders are Wiberg–Mayer indices in similar orbitals.", "spin_orbit_coupling": "Its shift is that of self-consistent two-component PBE0, in a triple-zeta basis with spin–orbit core potentials on heavy atoms. A light degenerate radical has its first-order lowering instead, and a free F, Cl or Br atom has its hydride's shift plus that lowering (an atom's from the DFT code's built-in PBE atom)."}, "check_against_measurements": "This reaction counts as unchecked, as the check had too few cases like it. On 30 measured exchange enthalpies (nearly all the mean, per ligand, of replacing all of a centre's halides, methyls or hydrides with HF or water), ωB97M-V is off by a mean of 5 kJ/mol (11%), and passes the marks that were set beforehand.", "check_of_the_search": "Of 139 random reactions that were searched again, with 2.5 times the effort and other random starts, 0 of 263 species and 2 of 32 saddles came out over 4 kJ/mol lower. The largest fall in a barrier was 41 kJ/mol (13%). The reaction enthalpies moved by a mean of 0.1 kJ/mol (0.04%). That leaves out 1 whose repeat hadn't ended.", "doubts": ["Some of these results are doubtful; see the notes after them."], "products_less_reactants": {"enthalpy_at_298_K_kJ_per_mol": {"ωB97M-V": -105.3, "PBE0-D3(BJ)": -111.4, "r²SCAN-D4": -92.6, "ωB97M(2)": -105.5, "CCSD(T)": -120.6}, "agreement": "The 5 values agree on its sign. They span 28 kJ/mol, or 27% of ωB97M-V's.", "its_parts_kJ_per_mol": {"ωB97M-V electronic energy": -123.6, "spin–orbit shift": 8.5, "PBE0-D3(BJ) zero-point energy": 11.6, "heating to 298 K": -1.8}, "PBE0-D3(BJ)_entropy_at_298_K_J_per_mol_K": 16, "ωB97M-V_Gibbs_energy_at_1_bar_kJ_per_mol": {"298 K": -110, "500 K": -113, "700 K": -116}, "D3(BJ)_dispersion's_part_of_PBE0's_value_kJ_per_mol": 0.3}, "barrier": {"path": "One step, in the reactant's spin, in which one molecule of the co-reactant binds to the centre, and passes a hydrogen to the leaving ligand's donor atom. No other mechanism was searched, and one may be faster. Oxidative addition followed by reductive elimination, a common path on a centre with d electrons to spare, wasn't searched.", "search": "It's the lowest found in 16 tries with the learned potential OrbMol-v2, refined in PBE0-D3(BJ). It was followed downhill to both sides in PBE0-D3(BJ) too.", "check_against_measurements": "This kind of step is unchecked, as the check had no such case. A check on 9 measured activation energies (of β-hydride elimination from alkyls of B, Al and Ga, and of the decay of SiH4, Si2H6 and GeH4) missed its marks, as only 5 gave a saddle in PBE0. With ωB97M-V added for such saddles, 9 of the same cases give one, and ωB97M-V is off by a mean of 10 kJ/mol (6.3%), and most on Si2H6, whose saddle lies under its products. Its changes between like molecules are 83% off, and too few are clear for a verdict.", "from_the_separate_reactants_to_the_saddle_without_tunnelling": {"enthalpy_at_298_K_kJ_per_mol": {"ωB97M-V": 11.7, "PBE0-D3(BJ)": 1.4, "r²SCAN-D4": 3.6, "ωB97M(2)": 12.1, "CCSD(T)": 15.2}, "agreement": "The 5 values leave its sign open, as at least one is within 4 kJ/mol of zero. They span 14 kJ/mol, or 118% of ωB97M-V's.", "its_parts_kJ_per_mol": {"ωB97M-V electronic energy": 8.5, "spin–orbit shift": 0.7, "PBE0-D3(BJ) zero-point energy": 10.2, "heating to 298 K": -7.7}, "PBE0-D3(BJ)_entropy_at_298_K_J_per_mol_K": -120, "ωB97M-V_Gibbs_energy_at_1_bar_kJ_per_mol": {"298 K": 47, "500 K": 72, "700 K": 98}, "D3(BJ)_dispersion's_part_of_PBE0's_value_kJ_per_mol": -2.7}, "saddle_in_PBE0-D3(BJ)": {"imaginary_wavenumber_cm⁻¹": 1173, "breaking": [{"bond": "H–H", "length_Å": 1.06, "order": 0.38}, {"bond": "Ir–F", "length_Å": 2.009, "order": 0.4}], "forming": [{"bond": "F–H", "length_Å": 1.199, "order": 0.34}, {"bond": "Ir–H", "length_Å": 1.71, "order": 0.41}], "moving_hydrogen's_intrinsic_charge_e": 0.33, "centre's_intrinsic_charge_e": 1.26, "atoms_Å": "Ir 0.000 0.000 0.000; F 1.199 -0.567 -1.509; F -0.086 1.779 -0.602; F -1.050 0.103 1.477; H 0.357 -1.665 0.160; H 0.894 -1.416 -0.720"}}, "rates": {"method": "Transition-state theory for this one path, with no tunnelling or recrossing, for a free precursor molecule in 100 Pa of the co-reactant. It's capped where the step or its reverse would outrun the collisions of hard spheres 5 Å across. Oxidative addition followed by reductive elimination, a common path on a centre with d electrons to spare, wasn't searched. It's the forward rate alone, in the high-pressure limit, so a small molecule at a reactor's pressure can be far slower, and a surface far faster. The rates aren't checked against measurements, and an error of 10 kJ/mol changes one 8-fold at 300 °C. The methods share their entropies, whose error can be tenfold too, and isn't in the spread.", "200 °C": {"log10_of_the_rate_per_s": {"ωB97M-V": 2.4, "PBE0-D3(BJ)": 3.5, "r²SCAN-D4": 3.3, "ωB97M(2)": 2.3, "CCSD(T)": 2.0}, "spread_across_methods_in_powers_of_ten": 1.5, "in_ωB97M-V": {"set_by": "the saddle", "ΔH_kJ_per_mol": 9, "log10_of_the_prefactor_of_exp(−ΔH/RT)_per_s": 3.4}}, "300 °C": {"log10_of_the_rate_per_s": {"ωB97M-V": 2.6, "PBE0-D3(BJ)": 3.6, "r²SCAN-D4": 3.4, "ωB97M(2)": 2.6, "CCSD(T)": 2.3}, "spread_across_methods_in_powers_of_ten": 1.3, "in_ωB97M-V": {"set_by": "the saddle", "ΔH_kJ_per_mol": 8, "log10_of_the_prefactor_of_exp(−ΔH/RT)_per_s": 3.4}}, "400 °C": {"log10_of_the_rate_per_s": {"ωB97M-V": 2.8, "PBE0-D3(BJ)": 3.6, "r²SCAN-D4": 3.5, "ωB97M(2)": 2.8, "CCSD(T)": 2.6}, "spread_across_methods_in_powers_of_ten": 1.1, "in_ωB97M-V": {"set_by": "the saddle", "ΔH_kJ_per_mol": 8, "log10_of_the_prefactor_of_exp(−ΔH/RT)_per_s": 3.4}}}, "species": [{"species": "IrF3", "name": "iridium trifluoride", "formula": "F3Ir", "spin": "triplet", "⟨S²⟩_in_ωB97M-V": 2.015, "spins_tried": ["singlet", "triplet", "quintet"], "electronic_energies_of_other_low_spins_over_this_one_kJ_per_mol": {"broken-symmetry singlet (a mixture of spins, with ⟨S²⟩ = 1.00 in ωB97M-V)": {"ωB97M-V": 34.5, "PBE0-D3(BJ)": 34.4, "r²SCAN-D4": 33.3, "ωB97M(2)": 34.2}}, "starts_relaxed": {"by the learned potential": 54, "by DFT, until clearly higher": 15}, "in_PBE0-D3(BJ)": {"bonds_to_the_centre": [{"ligand": "F", "count": 2, "distances_Å": {"Ir–F": 1.83}, "bond_order": 0.75, "relaxed_force_constant_N_per_m": 513, "ligand's_intrinsic_charge_e": -0.48}, {"ligand": "F", "count": 1, "distances_Å": {"Ir–F": 1.843}, "bond_order": 0.82, "relaxed_force_constant_N_per_m": 472, "ligand's_intrinsic_charge_e": -0.44}], "angles_degrees": {"F–Ir–F": [98, 165]}, "centre's_charge_e": {"intrinsic": 1.41, "Bader": 1.62}, "centre's_intrinsic_spin_population": 1.55, "dipole_moment_D": 2.08, "highest_filled_level_eV": -8.54, "orbital_gap_eV": 3.99, "zero_point_energy_kJ_per_mol": 15.6, "entropy_at_298_K_J_per_mol_K": 323, "strongest_harmonic_infrared_bands_[cm⁻¹,km/mol]": [[121, 5], [193, 13], [674, 64], [711, 215]], "atoms_Å": "Ir 0.000 0.000 0.000; F 1.019 -0.433 -1.457; F 0.037 1.831 -0.209; F -1.029 -0.052 1.512"}}, {"species": "H2", "name": "hydrogen", "formula": "H2", "smiles": "[H][H]", "spin": "singlet"}, {"species": "IrHF2", "name": "difluorohydridoiridium", "formula": "HF2Ir", "spin": "triplet", "⟨S²⟩_in_ωB97M-V": 2.008, "spins_tried": ["singlet", "triplet", "quintet"], "electronic_energies_of_other_low_spins_over_this_one_kJ_per_mol": {"broken-symmetry singlet (a mixture of spins, with ⟨S²⟩ = 0.89 in ωB97M-V)": {"ωB97M-V": 28.2, "PBE0-D3(BJ)": 29.2, "r²SCAN-D4": 28.5, "ωB97M(2)": 26.4}}, "starts_relaxed": {"by the learned potential": 42, "by DFT, until clearly higher": 15}, "in_PBE0-D3(BJ)": {"bonds_to_the_centre": [{"ligand": "H", "count": 1, "distances_Å": {"Ir–H": 1.545}, "bond_order": 0.93, "relaxed_force_constant_N_per_m": 338, "ligand's_intrinsic_charge_e": 0.02}, {"ligand": "F", "count": 2, "distances_Å": {"Ir–F": 1.83}, "bond_order": 0.75, "relaxed_force_constant_N_per_m": 516, "ligand's_intrinsic_charge_e": -0.49}], "angles_degrees": {"F–Ir–F": [170], "F–Ir–H": [95]}, "centre's_charge_e": {"intrinsic": 0.96, "Bader": 1.12}, "centre's_intrinsic_spin_population": 1.64, "dipole_moment_D": 0.31, "highest_filled_level_eV": -7.79, "orbital_gap_eV": 3.51, "zero_point_energy_kJ_per_mol": 28.8, "entropy_at_298_K_J_per_mol_K": 296, "strongest_harmonic_infrared_bands_[cm⁻¹,km/mol]": [[179, 6], [223, 6], [591, 1], [713, 209], [2391, 1]], "atoms_Å": "Ir 0.000 0.000 0.000; H -0.386 0.783 -1.274; F -1.621 0.228 0.818; F 1.698 -0.384 -0.563"}}, {"species": "HF", "name": "hydrogen fluoride", "formula": "HF", "smiles": "F", "spin": "singlet"}], "notes_on_the_results": {"doubts": ["The DFT code warned of IrF3 in CCSD(T) (reference not lowest), so that method's value is less sure.", "The DFT code warned of IrHF2 in CCSD(T) (reference not lowest), so that method's value is less sure.", "CCSD(T) is unsure for the saddle, whose T1 diagnostic is 0.048."]}, "run_times": ["search over shapes, conformers and spins, with the learned potential OrbMol-v2, 4 runs (2 to 4 atoms): 10 to 30 s each on 4 vCPUs (AMD EPYC).", "PBE0-D3(BJ) relaxations and vibrations, in the DFT code, 4 runs (2 to 4 atoms): 3 to 2,035 s each on 4 vCPUs (AMD EPYC).", "single points in four functionals, with PBE0's charges and bond orders, in the DFT code, 7 runs (2 to 6 atoms): 9 to 267 s each on 4 vCPUs (AMD EPYC).", "PBE0 single points without and with spin–orbit coupling, in the DFT code, 5 runs (2 to 6 atoms): 3 to 37 s each on 4 vCPUs (AMD EPYC).", "CCSD(T) in a triple-zeta basis, and MP2 in a quadruple-zeta one, in the DFT code, 5 runs (4 to 6 atoms): 96 to 996 s each on 8 vCPUs (AMD EPYC, Intel Xeon).", "CCSD(T) in a triple-zeta basis, and MP2 in a quadruple-zeta one, in the DFT code, 2 runs (2 atoms): 3 s each on 4 vCPUs (AMD EPYC).", "search for the saddle point, with the learned potential OrbMol-v2 (6 atoms): 57 s on 4 vCPUs (AMD EPYC).", "PBE0-D3(BJ) saddle search and vibrations, in the DFT code (6 atoms): 816 s on 4 vCPUs (AMD EPYC)."]}